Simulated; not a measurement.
{"formula": "Cu5ZnAl2", "space_group": "I4/mmm", "property": "Bader charges", "method": {"name": "r²SCAN, with Bader's analysis of the density", "program": "our DFT code", "known_error": "In our tests on over 100 crystals, our DFT code's and VASP's mean charges of an element differed by 0.01 e in the median, and by about 0.3 e at most, in perchlorates, where our DFT code's match a calculation with all the electrons."}, "notes": ["Sites are numbered by element in the order of the structure's list, and are given only where an element's atoms differ by 0.05 e or more.", "A Bader charge is not an oxidation state: in a salt it's usually smaller, and in an alloy it also counts how the atoms share the space.", "Our own script averages the atoms' charges, and gives any maximum of the density on a bond between two like atoms of a non-metal or metalloid to those atoms.", "Electrons between the atoms, as in an electride, count as an atom's unless the density has a maximum there."], "caution": "The crystal's structure or ground state is in some doubt; see the notes after the results.", "structure": {"cell": {"a": 4.185, "c": 11.304}, "sites": [["Cu", "2a", 0, 0, 0], ["Cu", "8g", 0, 0.5, 0.1236], ["Zn", "2b", 0, 0, 0.5], ["Al", "4e", 0, 0, 0.2465]], "relaxed_in": "r²SCAN", "starting_structure": "a calculated one from the Alexandria database"}, "values": {"mean_charges_e": {"Cu": -0.65, "Zn": 0.15, "Al": 1.55}, "charges_of_unlike_sites_e": {"Cu1": -0.12, "Cu2": -0.78}, "mean_basin_volumes_Å3": {"Cu": 14.4, "Zn": 12.2, "Al": 7.5}}, "ground_state": {"method": "r²SCAN", "program": "our DFT code", "energy_above_hull_meV_per_atom": 36, "magnetic_order": "none"}, "notes_on_the_results": {"notes": ["The remaining notes are on the crystal's structure and ground state.", "Another structure of this formula, one from OQMD in space group I4_1/amd, lies 11 meV per atom below the crystal."]}, "run_times": {"this_property": ["Our DFT code, r²SCAN single point with Bader charges (8 atoms, 864 k-points): 31 s on 4 vCPUs (Intel Xeon)."]}}